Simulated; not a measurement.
{"formula": "EuCm3(PO4)4", "space_group": "Cm", "property": "refractive index and optical absorption", "method": {"name": "r²SCAN by independent particles, moved to HSE06's gap, without excitons, local fields, phonons or spin–orbit coupling", "program": "dft", "known_error": "We have no test on magnets, and in our tests on 54 other crystals with direct gaps over 1.2 eV, it missed the refractive index measured below the gap by 3% on average."}, "notes": ["Spin–orbit coupling, which is left out, splits a partly filled f shell, and may change the gap and this spectrum markedly.", "The onsets share the error of HSE06's gap. We have no test on such magnets, and in our tests on four magnetic dioxides of actinides HSE06 missed the measured gap by 0.3 eV on average.", "Coordinates of k are in the reciprocal axes of the conventional cell.", "The remaining notes are on the crystal's structure and ground state.", "Nearly all the compounds of Cm from which the hull is built are copies of like elements' compounds, so a missing competing phase is likelier than usual.", "r²SCAN puts Eu's filled 4f levels too high, which narrows the gap of a compound of divalent Eu or closes it, and its volume can be 5% too small. It also binds trivalent Eu too weakly, by about 0.6 eV for each Eu atom beyond its usual error, in our test against measurement.", "Beside the open 4f shell of trivalent Ce, Eu or Yb, the gap in r²SCAN usually opens at the 4f levels, and was 4 to 8 times too narrow in our tests on five oxides.", "r²SCAN can choose the wrong magnetic order, or give one to a crystal that really has none."], "caution": "The crystal's structure or ground state is in some doubt; see the notes after the results.", "structure": {"cell": {"a": 9.389, "b": 7.06, "c": 9.39, "beta": 97.51}, "sites": [["Eu", "2a", -0.0002, 0, -0.0003], ["Cm", "2a", 0.1253, 0, 0.6247], ["Cm", "2a", 0.4999, 0, 0.4994], ["Cm", "2a", 0.625, 0, 0.1236], ["P", "2a", 0.2493, 0, 0.2483], ["P", "2a", 0.3741, 0, 0.8754], ["P", "2a", 0.751, 0, 0.7503], ["P", "2a", 0.875, 0, 0.3739], ["O", "2a", 0.2112, 0, 0.884], ["O", "2a", 0.24, 0, 0.4113], ["O", "2a", 0.3841, 0, 0.7124], ["O", "2a", 0.4123, 0, 0.2397], ["O", "2a", 0.712, 0, 0.3826], ["O", "2a", 0.741, 0, 0.9127], ["O", "2a", 0.8851, 0, 0.2113], ["O", "2a", 0.9144, 0, 0.7428], ["O", "4b", 0.1746, 0.3281, 0.6727], ["O", "4b", 0.1724, 0.1719, 0.1715], ["O", "4b", 0.4514, 0.328, 0.4514], ["O", "4b", 0.4511, 0.1724, 0.952]], "relaxed_in": "r²SCAN", "starting_structure": "a guess, made by putting other elements into another crystal's structure, with its cell estimated from like compounds, by learned potentials and a fit to DFT's volumes"}, "values": {"refractive_index_at_long_wavelengths": 1.79, "electronic_permittivity": 3.2, "refractive_index_at_589_nm": 1.84, "refractive_index_at_589_nm_by_polarisation": {"along b": 1.78, "at 34° from c": 1.84, "at 42° from a": 1.89}, "birefringence_at_long_wavelengths": 0.091, "birefringence_at_589_nm": 0.108, "abbe_number": 12, "onset_of_direct_absorption_at_1_per_μm_eV": 2.92, "onset_above_band_gap_eV": 0.02, "onset_of_direct_absorption_at_10_per_μm_eV": 2.99, "direct_absorption_at_589_nm_per_μm": 0, "efficiency_of_an_ideal_solar_cell_0.5_μm_thick_by_direct_absorption_percent": 5.1}, "ground_state": {"method": "r²SCAN", "program": "dft", "energy_above_hull_meV_per_atom": 9, "magnetic_order": "ferrimagnetic", "kind_of_order_is_decided_in_this_method": false}, "notes_on_the_results": {"notes": ["Every transition is moved up by 2.58 eV, which makes the least direct gap 2.90 eV, as in HSE06. That is also its band gap, to within 0.02 eV. The calculated cell is nearly 2 copies of a smaller one, whose bands it folds together, so the least direct gap here may be an indirect gap of that smaller cell.", "The transition across r²SCAN's least direct gap, at the zone-boundary point k = (0.5, 0.5, −0.5) in this cell's folded zone, is forbidden or nearly so: its Kane energy 2|p|²/m is under 0.01 eV. No transition at that point up to 3.0 eV higher has a mean Kane energy of 1 eV. But absorption is strong just above that gap, so the transition across the least direct gap doesn't describe the edge.", "The polarisations' onsets lie close together: their spread, from where one reaches 1 per μm to where all do, is 0.03 eV.", "Up to 10 eV, the mean ε₂, smoothed by 0.1 eV, has peaks of 1.7 at 3.1 eV, 0.18 at 4.8 eV, 0.66 at 7.6 eV and 2.0 at 9.3 eV.", "Sunlight (AM1.5G) offers 2.5 mA/cm² above the band gap of 2.89 eV, of which a film 500 nm thick on a mirror, with no reflection at its front, absorbs 2.1. With only the radiative loss of a perfect absorber with that gap, a film's efficiency would be 5.1%. That is as uncertain as the absorption near the edge.", "The shift exceeds the gap that it corrects, so the strength of the absorption near the edge is uncertain. Where that absorption is strong, the index is uncertain too, even at long wavelengths. In a magnet one shift for all transitions is crude, and those within an ion's own shell, which colour many such crystals, are missing. Local fields, which are strong in a molecule or a molecular ion, would lower the index most along its bonds, and can halve the birefringence. With Cm, spin–orbit coupling could lower the edge by anything from almost nothing to about 1.2 eV, and no value from this spectrum is corrected for that. If p, d or f levels of Cm form a band edge, spin–orbit coupling mixes them, which can brighten a weak or forbidden transition, though not one that parity forbids. r²SCAN misplaces the f levels of Eu and Cm, so the transitions from or to them are unreliable.", "The remaining notes are on the crystal's structure and ground state.", "Its Eu has a moment of about 6 μB, which marks it as trivalent, or nearly so. The real trivalent ion has no moment in its ground state, since its orbital moment, which is left out here, cancels its spin. r²SCAN also puts its one empty majority-spin 4f level at or just above the Fermi level, which closes any real gap or makes it far too narrow.", "The magnetic order is undecided, since the lowest states are too close to rank with confidence."]}, "run_times": {"this_property": ["HSE06 single point with band energies (24 atoms, 30 k-points, bands at 5 k-points, spin-polarised): 8.8 min on 16 vCPUs (AMD EPYC).", "r²SCAN single point with independent-particle optics, 2 runs (24 atoms, 128 k-points, spin-polarised): 8.0 min (1 k-point for the optics, 76 empty bands) and 21 min (117 empty bands, k·p interpolation between the k-points) on 16 vCPUs.", "Together these used 10 vCPU-hours."]}}